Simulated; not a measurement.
{"material": "amorphous SiO₂/largely crystalline HfO₂ with an oxide layer of 50% Ac and 50% Ge", "family": "dipole layers between amorphous silica and largely crystalline hafnia", "design": {"dopant": "Ge", "codopant": "Ac", "share": 50}, "added_cations_1e14_per_cm2": {"Ac": 3.63, "Ge": 3.63}, "method": "Learned potentials made this structure. NEP89 quenched the two films, and PET-MAD relaxed them, and then, with every mass set to 25 u, melted the middle of the stack at 5000 K, held it at 3200 K for 4.5 ps, cooled it to 1400 K in 9 ps and then to 100 K, and relaxed it. r²SCAN at 500 eV (PAW, Γ point, dipole correction) then relaxed it for up to 12 steps, towards 0.12 eV/Å. Atoms tagged 0 stayed where the potentials put them, and those tagged 2 moved as one body. The undoped stacks' and crystalline oxides' values were calculated beforehand in the DFT code, with the same PAW files. A threshold shift is the vacuum step of a blank, which is the same stack with a layer of HfO₂, less this stack's.", "check_against_measurements": "This method missed its check: for six elements, differences between mean shifts were 0.32 V off, where 0.25 was allowed and predicting no change gives 0.44. That supports a large change's direction, and not its size. The other quantities are unchecked. No measured shift was compared for Ac. No measured shift was compared for Ge.", "limits": "There is no silicon channel, gate metal or fixed charge, and the layer was put at the interface by hand. The potentials have no explicit long-range electrostatics. PET-MAD's energies favour large dipoles more than r²SCAN's do, so it probably exaggerates differences between layers. The slab's free faces can set its gap. The melt's height is fixed by an assumed volume for each oxide, which the added thickness mostly repeats.", "note": "This is one small glass. Its step scatters from glass to glass by 0.6 to 1.2 V, depending on the layer, so only the mean of many is a prediction. A state's shares are as the DFT code divides it among the atoms, and another division would give other shares.", "zero_of_the_shifts": "The blank only adds HfO₂ to HfO₂, which should shift nothing, yet its vacuum step lies 0.26 ± 0.05 V from that of the stack with no layer, for an unknown cause. So the zero of these shifts is unsure by about that much, and those from the blank were mostly more negative than the measured ones.", "threshold_shift_of_all_cells_V": {"mean": -0.442, "standard_error": 0.082, "cells": 124, "mean_from_the_stack_with_no_layer": -0.177}, "r2SCAN": {"vacuum_step_hafnia_less_silica_eV": -0.05, "slab_gap_eV": 3.801, "highest_filled_state_shares": {"O": 0.94, "Si": 0.02, "Hf": 0.02, "Ac": 0.01, "Ge": 0.0}, "lowest_empty_state_shares": {"O": 0.62, "Si": 0.1, "Hf": 0.01, "Ac": 0.03, "Ge": 0.24}, "threshold_shift_V": -0.404, "largest_force_left_eV_per_angstrom": 0.457, "dopants": {"Ac": {"effective_coordination_number": 6.05, "oxygen_bond_angstrom": 2.604, "share_of_its_oxygens_on_Si": 0.39, "share_of_its_oxygens_on_Hf": 0.57}, "Ge": {"effective_coordination_number": 3.94, "oxygen_bond_angstrom": 1.757, "share_of_its_oxygens_on_Si": 0.57, "share_of_its_oxygens_on_Hf": 0.21}}, "Si_O_Si_bridges": 40, "oxygens_on_one_Si": 16, "O_O_bonds": 0}, "structure_from_the_learned_potentials": {"cell_angstrom": [10.5, 10.5, 30.0], "elements": "O O Si Si Si O O O Si O O Si O O Si O Si O Si Si O O O O O Si O Si O O O O Si O Si Si O O Si O O O O Si O O O O O O Si O O Si O O O O O O Si O Si O Si Si O O O Si Si O O O O O O O Hf O O Hf O Hf O Hf Hf O Hf O Hf Hf O O Hf O O O Hf O O O O O O Hf O O Hf O O Hf O O Hf O Hf O Hf O Hf Hf Hf O Hf O Hf O O O Hf O O O O O O O O O Hf O O Hf O O O O O Ac O Ge O Ge O Ge Ac Ac O Ge O Ac O O O O", "tags": "1110001110011001101110100001111000000010001001111010111100111110101110002211112111212211122112112221222112211121111121111221221112121211221111121111111111111111111111", "positions_angstrom": [[5.349, 8.642, 10.621], [0.474, 0.148, 11.028], [0.992, 6.982, 11.229], [5.177, 0.056, 7.047], [10.236, 8.836, 7.432], [8.065, 0.122, 8.746], [6.467, 2.808, 15.629], [1.947, 2.192, 10.694], [2.868, 4.066, 15.245], [1.141, 4.42, 7.826], [4.697, 5.555, 5.866], [8.565, 2.895, 11.854], [8.161, 2.09, 10.505], [2.021, 5.082, 5.461], [1.091, 3.98, 6.26], [1.489, 4.422, 14.398], [7.981, 5.596, 16.295], [6.965, 6.523, 7.009], [7.701, 0.568, 10.267], [4.671, 4.125, 9.47], [1.154, 6.295, 9.755], [5.476, 10.496, 8.609], [10.21, 8.004, 11.287], [4.266, 1.364, 6.647], [8.49, 2.088, 7.017], [3.159, 6.142, 5.992], [2.283, 10.496, 5.676], [5.09, 10.162, 10.135], [0.588, 5.979, 12.472], [4.206, 2.555, 9.371], [5.715, 4.542, 10.668], [9.384, 10.019, 6.636], [2.674, 8.983, 6.19], [4.204, 9.258, 6.767], [2.622, 1.268, 6.66], [8.585, 3.684, 6.673], [8.774, 4.814, 7.853], [2.877, 6.382, 7.579], [2.954, 1.506, 9.615], [6.706, 0.15, 6.44], [2.934, 7.616, 5.308], [1.292, 8.655, 7.021], [6.771, 5.55, 15.127], [8.154, 0.487, 7.168], [1.854, 2.555, 6.081], [7.939, 6.529, 9.458], [3.235, 4.854, 9.59], [9.476, 1.715, 15.203], [4.185, 4.644, 14.441], [9.471, 7.399, 7.24], [1.183, 5.979, 13.991], [7.084, 4.106, 6.082], [7.011, 6.812, 11.857], [0.846, 1.566, 11.711], [6.208, 0.557, 10.88], [6.522, 8.902, 13.135], [10.009, 3.853, 5.827], [5.543, 4.683, 8.23], [4.577, 7.165, 12.596], [8.524, 9.908, 11.059], [10.002, 9.452, 10.576], [0.259, 6.764, 15.076], [3.206, 7.895, 13.044], [2.164, 1.002, 8.219], [5.843, 7.975, 12.044], [2.068, 5.464, 8.642], [1.963, 3.565, 18.921], [3.576, 0.185, 10.345], [4.953, 4.361, 17.08], [8.352, 6.4, 7.872], [6.032, 5.204, 6.756], [10.206, 9.215, 9.013], [9.402, 3.326, 23.048], [1.896, 10.186, 22.429], [2.447, 10.166, 19.321], [2.548, 6.817, 14.07], [6.915, 0.184, 15.282], [7.534, 4.809, 17.71], [3.338, 8.587, 22.877], [0.255, 8.581, 20.342], [7.634, 4.72, 21.051], [1.082, 10.227, 17.608], [9.98, 8.67, 24.692], [5.861, 3.604, 21.467], [1.926, 1.592, 24.354], [3.107, 1.55, 22.691], [8.546, 1.618, 19.513], [5.055, 5.643, 21.763], [6.129, 2.822, 17.94], [4.156, 3.368, 22.843], [8.713, 1.407, 22.843], [0.618, 10.474, 20.785], [3.07, 8.047, 20.908], [6.837, 4.743, 23.588], [5.93, 0.006, 21.672], [10.204, 5.933, 18.158], [9.792, 7.02, 22.806], [7.239, 7.733, 24.619], [5.964, 6.607, 23.667], [1.99, 1.503, 17.629], [9.907, 10.162, 22.552], [1.531, 3.542, 22.554], [2.007, 8.638, 24.507], [6.832, 2.053, 22.301], [4.563, 1.354, 20.936], [0.653, 6.913, 24.267], [1.75, 6.802, 22.569], [9.909, 1.746, 21.171], [5.923, 7.205, 20.64], [2.146, 6.796, 18.704], [1.919, 5.017, 24.577], [3.262, 1.775, 19.186], [7.728, 1.472, 17.703], [9.18, 4.715, 15.729], [0.73, 7.212, 17.017], [4.695, 6.629, 19.053], [8.746, 5.23, 22.808], [4.78, 1.403, 17.875], [0.82, 3.571, 20.586], [9.674, 9.817, 13.755], [1.262, 6.908, 20.583], [3.05, 5.163, 22.868], [0.538, 3.375, 24.248], [7.567, 7.122, 19.427], [8.409, 8.53, 23.214], [9.922, 1.41, 24.536], [3.681, 8.492, 18.779], [10.225, 5.353, 20.902], [4.952, 9.091, 17.317], [7.406, 10.323, 23.212], [3.439, 5.056, 18.573], [9.943, 5.201, 24.588], [2.31, 8.661, 17.124], [5.423, 8.378, 22.43], [7.438, 7.029, 22.153], [1.957, 1.745, 20.857], [3.968, 6.753, 23.929], [4.334, 0.011, 23.115], [10.223, 0.475, 18.949], [7.633, 0.091, 20.431], [8.636, 5.382, 19.374], [6.895, 2.789, 19.765], [2.439, 5.097, 20.774], [0.714, 10.26, 24.142], [9.69, 3.412, 19.165], [1.308, 1.27, 13.24], [2.268, 7.856, 11.684], [7.75, 2.344, 13.163], [4.554, 3.594, 19.507], [7.293, 9.183, 17.812], [8.334, 4.477, 11.569], [5.575, 4.362, 15.413], [3.073, 2.513, 15.421], [0.152, 0.555, 14.375], [5.449, 9.099, 19.979], [7.21, 5.503, 10.708], [3.992, 0.188, 15.531], [8.472, 7.902, 13.877], [10.156, 2.638, 11.945], [7.692, 1.639, 14.804], [2.444, 4.92, 16.648], [0.252, 3.378, 16.869], [10.127, 8.778, 17.259], [1.233, 0.119, 15.631], [3.419, 9.31, 13.725], [8.078, 7.219, 16.37]]}, "structure_after_r2SCAN": {"cell_angstrom": [10.5, 10.5, 30.0], "elements": "O O Si Si Si O O O Si O O Si O O Si O Si O Si Si O O O O O Si O Si O O O O Si O Si Si O O Si O O O O Si O O O O O O Si O O Si O O O O O O Si O Si O Si Si O O O Si Si O O O O O O O Hf O O Hf O Hf O Hf Hf O Hf O Hf Hf O O Hf O O O Hf O O O O O O Hf O O Hf O O Hf O O Hf O Hf O Hf O Hf Hf Hf O Hf O Hf O O O Hf O O O O O O O O O Hf O O Hf O O O O O Ac O Ge O Ge O Ge Ac Ac O Ge O Ac O O O O", "tags": "1110001110011001101110100001111000000010001001111010111100111110101110002211112111212211122112112221222112211121111121111221221112121211221111121111111111111111111111", "positions_angstrom": [[5.513, 8.719, 10.612], [0.519, 0.197, 10.937], [1.047, 7.017, 11.173], [5.177, 0.056, 7.047], [10.236, 8.836, 7.432], [8.065, 0.122, 8.746], [6.818, 2.365, 15.456], [2.006, 2.258, 10.607], [3.332, 4.061, 15.013], [1.141, 4.42, 7.826], [4.697, 5.555, 5.866], [8.694, 2.873, 11.777], [8.31, 2.117, 10.391], [2.021, 5.082, 5.461], [1.091, 3.98, 6.26], [2.014, 4.397, 14.085], [8.623, 5.207, 16.233], [6.965, 6.523, 7.009], [7.772, 0.607, 10.263], [4.688, 4.138, 9.481], [1.166, 6.34, 9.69], [5.476, 10.496, 8.609], [10.242, 7.996, 11.236], [4.266, 1.364, 6.647], [8.49, 2.088, 7.017], [3.159, 6.142, 5.992], [2.283, 10.496, 5.676], [5.159, 10.218, 10.155], [0.756, 5.94, 12.361], [4.26, 2.564, 9.326], [5.742, 4.558, 10.668], [9.384, 10.019, 6.636], [2.674, 8.983, 6.19], [4.204, 9.258, 6.767], [2.622, 1.268, 6.66], [8.585, 3.684, 6.673], [8.774, 4.814, 7.853], [2.877, 6.382, 7.579], [3.01, 1.519, 9.586], [6.706, 0.15, 6.44], [2.934, 7.616, 5.308], [1.292, 8.655, 7.021], [7.534, 4.959, 14.971], [8.154, 0.487, 7.168], [1.854, 2.555, 6.081], [7.948, 6.516, 9.454], [3.24, 4.848, 9.582], [9.856, 1.606, 14.759], [4.757, 4.543, 14.306], [9.471, 7.399, 7.24], [1.438, 5.899, 13.845], [7.084, 4.106, 6.082], [7.102, 6.837, 11.857], [0.96, 1.59, 11.642], [6.27, 0.659, 10.858], [6.491, 8.857, 13.221], [10.009, 3.853, 5.827], [5.543, 4.683, 8.23], [4.608, 7.142, 12.385], [8.578, 9.959, 11.092], [10.045, 9.469, 10.584], [0.519, 6.525, 14.994], [3.299, 7.95, 12.913], [2.164, 1.002, 8.219], [5.916, 7.984, 12.03], [2.068, 5.464, 8.642], [2.734, 2.973, 18.576], [3.636, 0.222, 10.356], [5.511, 4.01, 16.916], [8.352, 6.4, 7.872], [6.032, 5.204, 6.756], [10.206, 9.215, 9.013], [10.14, 2.906, 22.812], [2.634, 9.766, 22.193], [3.122, 9.715, 19.178], [2.714, 6.868, 13.959], [7.624, -0.203, 15.08], [8.077, 4.45, 17.63], [4.077, 8.167, 22.641], [0.984, 8.216, 20.155], [8.339, 4.339, 20.835], [1.786, 9.772, 17.377], [10.719, 8.25, 24.456], [6.602, 3.188, 21.293], [2.665, 1.171, 24.118], [3.846, 1.13, 22.455], [9.316, 1.3, 19.256], [5.761, 5.218, 21.563], [6.869, 2.568, 17.814], [4.894, 2.948, 22.607], [9.452, 0.987, 22.607], [1.387, 10.087, 20.548], [3.812, 7.615, 20.701], [7.576, 4.322, 23.352], [6.682, -0.407, 21.447], [11.017, 5.889, 18.49], [10.531, 6.6, 22.57], [7.978, 7.313, 24.383], [6.702, 6.186, 23.431], [3.226, 0.727, 17.216], [10.645, 9.741, 22.316], [2.27, 3.122, 22.318], [2.746, 8.218, 24.271], [7.559, 1.619, 22.105], [5.323, 0.933, 20.715], [1.391, 6.493, 24.031], [2.488, 6.382, 22.333], [10.658, 1.362, 20.939], [6.609, 6.775, 20.428], [2.905, 6.445, 18.521], [2.657, 4.597, 24.341], [4.09, 1.295, 18.943], [8.561, 1.336, 17.432], [10.007, 4.43, 16.012], [1.386, 6.765, 16.876], [5.401, 6.206, 18.852], [9.485, 4.81, 22.572], [5.736, 0.982, 17.786], [1.577, 3.114, 20.321], [10.27, 9.437, 13.596], [1.85, 6.465, 20.315], [3.788, 4.743, 22.632], [1.277, 2.955, 24.012], [8.26, 6.725, 19.267], [9.147, 8.109, 22.978], [10.661, 0.99, 24.3], [4.356, 8.07, 18.571], [10.926, 4.834, 20.826], [5.593, 8.712, 17.112], [8.144, 9.903, 22.976], [4.085, 4.676, 18.404], [10.681, 4.78, 24.352], [2.939, 8.201, 16.861], [6.162, 7.958, 22.194], [8.167, 6.615, 21.934], [2.745, 1.348, 20.628], [4.707, 6.333, 23.693], [5.073, -0.41, 22.879], [11.087, 0.266, 18.685], [8.395, -0.29, 20.135], [9.362, 4.977, 19.209], [7.658, 2.384, 19.619], [3.112, 4.653, 20.438], [1.453, 9.84, 23.906], [10.459, 3.085, 18.924], [1.571, 1.208, 13.085], [2.306, 7.931, 11.586], [7.88, 2.166, 13.007], [5.305, 3.223, 19.33], [7.944, 8.813, 17.817], [8.375, 4.455, 11.568], [6.102, 4.03, 15.259], [3.382, 2.506, 15.287], [0.525, 0.332, 14.179], [6.187, 8.687, 19.753], [7.251, 5.502, 10.737], [4.8, -0.093, 15.408], [8.588, 7.893, 13.922], [10.285, 2.666, 11.912], [8.116, 1.382, 14.604], [2.927, 4.874, 16.436], [1.062, 2.676, 16.566], [10.813, 8.379, 17.132], [1.364, 0.222, 15.667], [3.574, 9.346, 13.6], [8.536, 6.833, 16.29]]}, "run_times": ["melt and quench of 2 cells with the learned potential PET-MAD, 64 runs (166 atoms): 2,563 to 6,130 s each on 4 vCPUs (AMD EPYC, Intel Xeon).", "r²SCAN relaxation, 128 runs (166 atoms): 280 to 3,673 s each on 16 vCPUs (AMD EPYC, Intel Xeon).", "HSE06 single point, 4 runs (166 atoms): 729 to 1,142 s each on 16 vCPUs (AMD EPYC)."]}